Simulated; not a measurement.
{"formula": "PS2", "space_group": "C2", "property": "lattice thermal conductivity", "of": {"temperature_K": 300}, "method": {"name": "the phonons' Boltzmann equation by relaxation times, with three-phonon and isotope scattering, and wave-like tunnelling between branches, on forces from r²SCAN+rVV10", "program": "The DFT code and phono3py 4.13, with our own scripts for the force constants", "known_error": "In our tests near 300 K, some in PBEsol, crystals that were too anharmonic for this method or had imaginary modes came out at 0.3 to 4 times the measured value."}, "notes": ["An element's sites are numbered in the order in which the structure lists them.", "Wavevectors q are in the reciprocal axes of the conventional cell.", "The remaining notes are on the crystal's structure and ground state.", "The gap in r²SCAN+rVV10 is typically 20 to 30% too narrow, by our tests."], "caution": "Some of these results are doubtful; see the notes after them.", "values": {}, "structure": {"cell": {"a": 13.718, "b": 4.229, "c": 11.312, "beta": 122.64}, "sites": [["P", "4c", 0.1393, 0, 0.4524], ["P", "4c", 0.1833, 0.8452, 0.0498], ["S", "4c", 0.0302, 0.1299, 0.9337], ["S", "4c", 0.089, 0.2831, 0.5682], ["S", "4c", 0.1748, 0.6759, 0.8668], ["S", "4c", 0.2047, 0.3332, 0.3662]], "relaxed_in": "r²SCAN+rVV10", "starting_structure": "a calculated one from the Alexandria database"}, "ground_state": {"method": "r²SCAN+rVV10", "program": "dft", "energy_above_hull_meV_per_atom": 98, "magnetic_order": "none"}, "notes_on_the_results": {"notes": ["The conductivity isn't settled, since the fitted force constants give imaginary phonons, among them a long sound wave of 7i cm⁻¹ at q = (0, 1/15, 0) (in the Brillouin zone of C2), with 68% of its kinetic energy on S (19% on S3 and 17% on S1) and 32% on P (18% on P2 and 14% on P1), which may be the fit's error or a real instability.", "With the imaginary modes simply left out, phono3py gives 1.1 W/(m K) at 300 K, as a mean over directions, with principal values from 0.33 to 1.7. That is by relaxation times and tunnelling, and without four-phonon scattering. It may be far off, and counts as no value. In our test in DFT, five real crystals with modes of up to 110i cm⁻¹ came out at 0.3 to 1.9 times their measured conductivities.", "In its harmonic spectrum, by frozen waves, a mode at Γ or on the zone's boundary is too soft, beside the calculation's noise, to be sure of its frequency or that it's real."]}, "run_times": {"this_property": ["Drawing of randomly displaced supercells: 2 s on 4 vCPUs (AMD EPYC).", "r²SCAN+rVV10 single point, 146 runs: from 4 s (60 atoms, 6 k-points) to 30 s (60 atoms, 24 k-points) on 16 vCPUs, summing to 33 min.", "r²SCAN DFPT permittivity and Born charges with their ground state (12 atoms, 81 k-points, further k-points of its own for the field's response): 38 s on 16 vCPUs (Intel Xeon).", "phono3py, harmonic phonons, after a fit of force constants to given forces (12 atoms, 750 q-points): 3.1 min on 16 vCPUs (AMD EPYC).", "phono3py, phonon Boltzmann transport by relaxation times with three-phonon scattering, after a fit of force constants to given forces (12 atoms, 750 q-points): 6.5 min on 16 vCPUs (AMD EPYC).", "Together these used 11 vCPU-hours."]}}